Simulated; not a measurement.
{"formula": "C5H4ClNO", "space_group": "Fdd2", "property": "spin–orbit splittings at the band edges", "method": {"name": "r²SCAN with spin–orbit coupling", "program": "dft", "known_error": "In our tests on 11 semiconductors with no atom heavier than tellurium, r²SCAN's split-off energies were typically 5% under the measured ones (in Carrier and Wei, arXiv:cond-mat/0403409), while its gaps are usually too narrow, and its spin splittings have had only one test against measurement (Sakano et al., arXiv:1205.3005)."}, "notes": ["The bands, and so the gap, were made self-consistent with spin–orbit coupling, with no atom moved.", "Coordinates of k are in the reciprocal axes of the conventional cell.", "The remaining notes are on the crystal's structure and ground state.", "In a crystal of molecules, the gap in r²SCAN+rVV10 was typically 35 to 45% narrower than by G₀W₀ in our tests."], "structure": {"cell": {"a": 22.896, "b": 25.081, "c": 3.642}, "sites": [["C", "16b", 0.0417, 0.1976, -0.0094], ["C", "16b", 0.0643, 0.1157, 0.2278], ["C", "16b", 0.0995, 0.2135, 0.0019], ["C", "16b", 0.1089, 0.4281, 0.3825], ["C", "16b", 0.1243, 0.1273, 0.25], ["H", "16b", 0.0072, 0.2233, 0.8889], ["H", "16b", 0.0472, 0.3522, 0.6206], ["H", "16b", 0.0631, 0.4392, 0.3971], ["H", "16b", 0.1117, 0.253, 0.9097], ["O", "16b", 0.0896, 0.3407, 0.6329], ["N", "16b", 0.0247, 0.1492, 0.104], ["Cl", "16b", 0.0402, 0.0535, 0.37]], "relaxed_in": "r²SCAN+rVV10", "starting_structure": "a measured one from the Crystallography Open Database"}, "values": {"r²SCAN_gap_without_the_coupling_eV": 3.42, "r²SCAN_gap_with_the_coupling_eV": 3.42, "valence_top_at": "near k = (0.08, 0.08, 0.25)", "conduction_bottom_at": "near k = (0.5, 0.17, 0.5)", "valence_spin_splitting_meV": 0, "conduction_spin_splitting_meV": 0, "conduction_spin_splitting_coefficient_α_eV_Å": "under 0.05"}, "ground_state": {"method": "r²SCAN+rVV10", "program": "dft", "energy_above_hull_meV_per_atom": 316, "magnetic_order": "none"}, "notes_on_the_results": {"notes": ["Without the coupling, neither edge is a threefold level that lies clear of the other bands, so no split-off energy is given.", "Spins at the valence edge: the band's two branches lie within 1 meV of each other. The edge is a valley away from the k-points at which time reversal makes them meet, so it has no linear coefficient.", "Spins at the conduction edge: the band's two branches lie within 1 meV of each other. Near the zone-boundary point k = (0.5, 0.5, 0.5) they have no splitting that is linear in k, or one with a coefficient under 0.05 eV Å.", "The remaining notes are on the crystal's structure and ground state.", "Its volume ends 6% smaller than in the measured structure from which it began. The calculation leaves out thermal and zero-point expansion."]}, "run_times": {"this_property": ["r²SCAN single point, 2 runs (48 atoms): 19 s (20 k-points) and 69 s (80 k-points) on 4 vCPUs.", "r²SCAN single point with band energies (48 atoms, 20 k-points, bands at 32 k-points): 17 s on 16 vCPUs (Intel Xeon).", "r²SCAN single point with band energies (48 atoms, 20 k-points, bands at 19 k-points): 40 s on 4 vCPUs (Intel Xeon 6975P-C).", "r²SCAN+SOC single point with band energies (48 atoms, 20 k-points, with a search for the band edges over many further k-points): 2.1 min on 16 vCPUs (Intel Xeon).", "Together these used 46 vCPU-minutes."]}}